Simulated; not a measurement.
{"formula": "Ta2Co2InSb", "space_group": "I-42d", "property": "refractive index and optical absorption", "method": {"name": "r²SCAN by independent particles, moved to HSE06's gap, without excitons, local fields, phonons or spin–orbit coupling", "program": "dft", "known_error": "In our tests on 54 crystals with direct gaps over 1.2 eV, it missed the refractive index measured below the gap by 3% on average, while Abbe numbers were about a quarter too high, and absorption near the edge was often only half the measured."}, "notes": ["If p, d or f levels of Sb form a band edge, spin–orbit coupling mixes them, which can brighten a weak or forbidden transition, though not one that parity forbids, and can shrink the spread between polarisations.", "The onsets share the error of HSE06's gap. In our tests on eight compounds of Cr, Fe, Co or Ni without moments, HSE06's gap was always wider than the measured one, by 0.5 to 2.3 eV, about as much as it lay above plain r²SCAN's.", "The remaining notes are on the crystal's structure and ground state.", "r²SCAN puts the magnetic metals Cr, Fe and Co too low in energy beside many of their compounds, so one that has been made can seem unstable, most of all where that element is among its competing phases.", "In an intermetallic compound, boride, carbide or silicide of a transition metal, the gap in r²SCAN can be too wide as well as too narrow."], "caution": "Some of these results are doubtful; see the notes after them.", "values": {"refractive_index_at_long_wavelengths": 4.41, "electronic_permittivity": 19.4, "refractive_index_at_589_nm": 6.04, "refractive_index_at_589_nm_by_polarisation": {"across c": 6.02, "along c": 6.07}, "birefringence_at_long_wavelengths": 0.003, "birefringence_at_589_nm": 0.047, "abbe_number": null, "onset_of_direct_absorption_at_1_per_μm_eV": 1.47, "onset_above_band_gap_eV": 0.28, "onset_of_direct_absorption_at_10_per_μm_eV": 1.93, "direct_absorption_at_589_nm_per_μm": 15, "efficiency_of_an_ideal_solar_cell_0.5_μm_thick_by_direct_absorption_percent": 27.5}, "structure": {"cell": {"a": 5.913, "c": 11.835}, "sites": [["Ta", "8c", 0, 0, 0.2469], ["Co", "8d", 0.2622, 0.25, 0.125], ["In", "4a", 0, 0, 0], ["Sb", "4b", 0, 0, 0.5]], "relaxed_in": "r²SCAN", "starting_structure": "a calculated one from the Open Quantum Materials Database"}, "ground_state": {"method": "r²SCAN", "program": "dft", "energy_above_hull_meV_per_atom": 17, "magnetic_order": "none"}, "notes_on_the_results": {"notes": ["Every transition is moved up by 0.19 eV, which makes the least direct gap 1.18 eV, as in HSE06. That is also its band gap.", "The transition across r²SCAN's least direct gap, at Γ, is weak: its Kane energy 2|p|²/m is 0.36 eV, as a mean over polarisations (0.53 across c and 0.00 along c). That is summed over the 2 transitions within about 0.03 eV of the lowest. The first transition at that point whose mean Kane energy is 1 eV or more lies 1.18 eV higher.", "Some polarisation reaches 1 per μm at 1.35 eV, and at 1.49 eV all of them do, a spread of 0.13 eV. By axis, it is first reached at 1.35 eV across c and 1.48 eV along c.", "Up to 8 eV, the mean ε₂, smoothed, has a peak of 49 at 2.7 eV.", "Light of 589 nm lies above the direct gap, so the index there is the real part of a complex one, which we haven't tested and which can change fast with the wavelength. The mean index rises by 1.2884 from 656 to 486 nm, for an Abbe number of 3.9, which doesn't count, since the crystal absorbs at or near those wavelengths.", "Sunlight (AM1.5G) offers 40.8 mA/cm² above the band gap of 1.18 eV, of which a film 500 nm thick on a mirror, with no reflection at its front, absorbs 33.8. With only the radiative loss of a perfect absorber with that gap, a film's efficiency would be 27.5%.", "Spin–orbit coupling, which is left out, narrows the least direct gap by 0.07 eV, and may move the onsets by as much."]}, "run_times": {"this_property": ["HSE06 single point with band energies (12 atoms, 75 k-points, bands at 5 k-points): 67 s on 16 vCPUs (AMD EPYC).", "r²SCAN single point with independent-particle optics, 2 runs (12 atoms, 147 k-points): 33 s (1 k-point for the optics, 57 empty bands) and 8.5 min (82 empty bands) on 4 vCPUs (AMD EPYC).", "Together these used 54 vCPU-minutes."]}}